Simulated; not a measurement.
{"formula": "Sc4Rh7Sb6", "space_group": "Im-3m", "property": "electric field gradients and quadrupole couplings", "method": {"name": "r²SCAN", "program": "dft", "known_error": "In our tests on 74 crystals, 83 quadrupole couplings of various elements lay typically 10% from the measured ones, and within 25% four times in five, though small ones can be far off."}, "notes": ["The gradients are for atoms at rest. Vzz is the tensor's principal value of largest size. A coupling is the size of eQVzz/h, for the isotope's tabulated quadrupole moment Q (Stone, IAEA, INDC(NDS)-0833, 2021). A site's number counts its element's sites in the structure's order.", "Spin–orbit coupling is left out, which can move the gradients at and beside Sb. In our tests it moved some heavy elements' by next to nothing, and Bi's in Bi₂Se₃ by over half."], "caution": "Some of these results are doubtful; see the notes after them.", "structure": {"cell": {"a": 8.544}, "sites": [["Sc", "8c", 0.25, 0.25, 0.25], ["Rh", "2a", 0, 0, 0], ["Rh", "12d", 0.25, 0, 0.5], ["Sb", "12e", 0.314, 0, 0]], "relaxed_in": "r²SCAN", "starting_structure": "a guess, made by putting other elements into a known structure and scaling its cell"}, "values": {"sites": {"Sc": {"Vzz_1e21_V_per_m2": 5.92, "asymmetry": 0.0, "isotope": "45Sc", "quadrupole_coupling_size_MHz": 31.5, "highest_NQR_line_MHz": 6.75}, "Rh1": {"Vzz_1e21_V_per_m2": 0.0}, "Rh2": {"Vzz_1e21_V_per_m2": 0.69, "asymmetry": 0.0}, "Sb": {"Vzz_1e21_V_per_m2": 5.96, "asymmetry": 0.0, "Vzz_axis": "along ⟨100⟩ (towards a neighbouring Rh)", "isotope": "121Sb", "quadrupole_coupling_size_MHz": 78.2, "highest_NQR_line_MHz": 23.5}}}, "ground_state": {"method": "r²SCAN", "program": "dft", "energy_above_hull_meV_per_atom": 26, "magnetic_order": "none"}, "notes_on_the_results": {"notes": ["Among the atoms of Sb, Vzz lies along 3 different directions.", "By Löwdin's projections, Sb's p orbital along the axis of Vzz holds 1.12 electrons, and the two across it 1.22 each on average. These counts move charge from anions to cations, so they compare only between sites with like neighbours, and to about 0.03 electron. In our tests an imbalance of under 0.2 electron followed the gradient poorly.", "At Sc and Rh2, a coarser mesh of k-points may change the gradient by up to a quarter, or by 0.04 × 10²¹ V/m² where it is small."]}, "run_times": {"this_property": ["r²SCAN single point with electric field gradients (17 atoms, 9×9×9 k-mesh): 16 s on 16 vCPUs (Intel Xeon).", "r²SCAN single point with electric field gradients (17 atoms, 7×7×7 k-mesh): 26 s on 4 vCPUs (Intel Xeon).", "r²SCAN single point (17 atoms, 7×7×7 k-mesh): 44 s on 4 vCPUs (Intel Xeon).", "Together these used 8.9 vCPU-minutes."]}}